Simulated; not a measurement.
{"formula": "LaAg7Ga5", "space_group": "Imm2", "property": "Bader charges", "method": {"name": "r²SCAN, with Bader's analysis of the density", "program": "our DFT code", "known_error": "In our tests on over 100 crystals, our DFT code's and VASP's mean charges of an element differed by 0.01 e in the median, and by about 0.3 e at most, in perchlorates, where our DFT code's match a calculation with all the electrons."}, "notes": ["Sites are numbered by element in the order of the structure's list, and are given only where an element's atoms differ by 0.05 e or more.", "A Bader charge is not an oxidation state: in a salt it's usually smaller, and in an alloy it also counts how the atoms share the space.", "Our own script averages the atoms' charges, and gives any maximum of the density on a bond between two like atoms of a non-metal or metalloid to those atoms.", "Electrons between the atoms, as in an electride, count as an atom's unless the density has a maximum there."], "values": {"mean_charges_e": {"La": 1.5, "Ag": -0.24, "Ga": 0.04}, "charges_of_unlike_sites_e": {"Ag1": -0.19, "Ag2": -0.15, "Ag3": -0.32, "Ag4": -0.33, "Ag5": -0.18, "Ga1": -0.08, "Ga2": 0.07}, "mean_basin_volumes_Å3": {"La": 22.3, "Ag": 18.9, "Ga": 16.1}}, "structure": {"cell": {"a": 5.3, "b": 9.469, "c": 9.357}, "sites": [["La", "2a", 0, 0, 0], ["Ag", "2a", 0, 0, 0.3434], ["Ag", "2a", 0, 0, 0.644], ["Ag", "2b", 0, 0.5, 0.2772], ["Ag", "4d", 0, 0.283, 0.4992], ["Ag", "4d", 0, 0.3515, 0.9936], ["Ga", "2b", 0, 0.5, 0.7171], ["Ga", "8e", 0.2485, 0.2535, 0.2478]], "relaxed_in": "r²SCAN", "starting_structure": "a calculated one from the Alexandria database"}, "ground_state": {"method": "r²SCAN", "program": "our DFT code", "energy_above_hull_meV_per_atom": 66, "magnetic_order": "none"}, "run_times": {"this_property": ["Our DFT code, r²SCAN single point with Bader charges (13 atoms, 384 k-points): 42 s on 16 vCPUs (Intel Xeon)."]}}